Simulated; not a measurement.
{"formula": "Ca2FeTeO6", "space_group": "P-1", "property": "refractive index and optical absorption", "method": {"name": "r²SCAN+U by independent particles, moved to HSE06's gap, without excitons, local fields, phonons or spin–orbit coupling", "program": "dft", "known_error": "We have no test on magnets, and in our tests on 54 other crystals with direct gaps over 1.2 eV, it missed the refractive index measured below the gap by 3% on average."}, "notes": ["Those differ slightly, which adds to the error of any difference between the runs, and can by itself fail a check.", "In a magnet one shift for all transitions is crude, and those within an ion's own shell, which colour many such crystals, are missing. If p, d or f levels of Te form a band edge, spin–orbit coupling mixes them, which can brighten a weak or forbidden transition, though not one that parity forbids, and can shrink the spread between polarisations.", "The onsets share the error of HSE06's gap. In our tests on 44 magnetic insulators of 3d metals, HSE06 missed the measured gap, mostly an edge of absorption, by 0.7 eV on average, and was usually too wide.", "The remaining notes are on the crystal's structure and ground state.", "In our tests on oxides, the gap in r²SCAN with a U missed measured ones by 0.5 eV on average, and was about as often too wide as too narrow.", "r²SCAN+U can choose the wrong magnetic order, or give one to a crystal that really has none."], "structure": {"cell": {"a": 5.531, "b": 5.502, "c": 5.529, "alpha": 118.97, "beta": 91.73, "gamma": 118.85}, "sites": [["Ca", "2i", 0.2704, 0.5022, 0.7416], ["Fe", "1a", 0, 0, 0], ["Te", "1f", 0.5, 0, 0.5], ["O", "2i", 0.1653, 0.538, 0.2834], ["O", "2i", 0.309, 0.1098, 0.3111], ["O", "2i", 0.3334, 0.1224, 0.8023]], "relaxed_in": "r²SCAN+U (U = 2.5 eV on Fe)", "starting_structure": "a calculated one from the Alexandria database"}, "values": {"refractive_index_at_long_wavelengths": 1.97, "electronic_permittivity": 3.86, "refractive_index_at_589_nm": 2.02, "refractive_index_at_589_nm_by_polarisation": {"at 22° from c": 2.0, "nearly perpendicular to the ac plane": 2.02, "at 21° from a": 2.04}, "birefringence_at_long_wavelengths": 0.025, "birefringence_at_589_nm": 0.033, "abbe_number": null, "onset_of_direct_absorption_at_1_per_μm_eV": 3.28, "onset_above_band_gap_eV": 0.99, "onset_of_direct_absorption_at_10_per_μm_eV": 4.59, "direct_absorption_at_589_nm_per_μm": 0, "efficiency_of_an_ideal_solar_cell_0.5_μm_thick_by_direct_absorption_percent": 4.2}, "ground_state": {"method": "r²SCAN+U", "program": "dft", "energy_above_hull_meV_per_atom": 56, "magnetic_order": "antiferromagnetic"}, "notes_on_the_results": {"notes": ["Every transition is moved up by 0.46 eV, which makes the least direct gap 2.29 eV, as in HSE06. That is also its band gap.", "The transition across r²SCAN+U's least direct gap is forbidden or nearly so: its Kane energy 2|p|²/m is under 0.01 eV. The first transition at that point whose mean Kane energy is 1 eV or more lies 2.25 eV higher.", "Direct absorption that is under 1 per μm, but can still matter in a thick piece, begins at the least direct gap of 2.29 eV.", "Some polarisation reaches 1 per μm at 3.00 eV, and at 4.05 eV all of them do, a spread of 1.05 eV. The first polarisation lies at 42° from a and the last at 42° from a, 80° apart. In between, the strongest absorption falls back to 1.5 per μm, at 3.96 eV.", "Up to 9 eV, the mean ε₂, smoothed, has peaks of 0.46 at 3.6 eV, 2.1 at 4.9 eV and 2.5 at 6.2 eV.", "The mean index rises by 0.0464 from 656 to 486 nm, for an Abbe number of 21.9, which doesn't count, since the crystal absorbs at or near those wavelengths.", "Sunlight (AM1.5G) offers 9.1 mA/cm² above the band gap of 2.29 eV, of which a film 500 nm thick on a mirror, with no reflection at its front, absorbs 2.3. With only the radiative loss of a perfect absorber with that gap, a film's efficiency would be 4.2%."]}, "run_times": {"this_property": ["HSE06 single point with band energies (20 atoms, 36 k-points, bands at 7 k-points, spin-polarised): 82 s on 16 vCPUs (AMD EPYC).", "PBEsol+U single point, 2 runs (20 atoms, 12 k-points, spin-polarised): 8 to 13 s each on 4 vCPUs (AMD EPYC).", "PBEsol+U search for the lowest filling of the orbitals (20 atoms, 12 k-points, spin-polarised, light settings): 11 s on 4 vCPUs (AMD EPYC).", "HSE06 single point with band energies (20 atoms, 36 k-points, bands at 7 k-points, spin-polarised): 6.2 min on 16 vCPUs (AMD EPYC).", "r²SCAN+U single point with independent-particle optics, 2 runs (20 atoms, 224 k-points, spin-polarised): 2.3 min (1 k-point for the optics, 58 empty bands) and 19 min (85 empty bands) on 16 vCPUs (AMD EPYC).", "Together these used 7.6 vCPU-hours."]}}